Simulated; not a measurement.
{"formula": "SrAl2O(BO3)2", "space_group": "R-3c", "property": "Raman spectrum", "method": {"name": "harmonic modes at Γ, from force constants, Born charges and Raman tensors by perturbation theory in r²SCAN, with Placzek's formula for a powder's areas at 532 nm and 300 K, off resonance", "program": "The DFT code, with our own scripts for the modes, their symmetries and their areas", "known_error": "In our tests on 40 insulators, half of 110 measured Raman lines were met within 1.4%, and nine in ten within 7%; the line of largest area was the one that is measured strongest in 8 of 10 crystals (whose spectra we took from memory), and no efficiency was set against a measured one."}, "notes": ["Strongest means of largest area. Widths aren't calculated, and a narrow line may stand taller.", "Only a few kinds of bond are examined in naming a mode's motion, so it may also stretch others.", "The remaining notes are on the crystal's structure and ground state.", "The gap in r²SCAN is typically 20 to 30% too narrow, by our tests."], "caution": "Some of these results are doubtful; see the notes after them.", "structure": {"cell": {"a": 4.915, "c": 47.997}, "sites": [["Sr", "6b", 0, 0, 0], ["Al", "12c", 0, 0, 0.215], ["B", "12c", 0, 0, 0.1327], ["O", "6a", 0, 0, 0.25], ["O", "36f", 0.0293, 0.4229, 0.0327]], "relaxed_in": "r²SCAN", "starting_structure": "a measured one from the Crystallography Open Database"}, "values": {"lines_allowed_by_symmetry": 16, "strongest_line_cm-1": 361, "strongest_line_percent_of_area": 32, "strongest_line_efficiency_1e-9_per_cm_per_sr": 10, "total_efficiency_1e-9_per_cm_per_sr": 32, "lines": [{"frequency_cm-1": 73, "symmetry": "Eg", "area_percent_of_strongest": 34, "kinetic_energy_and_motion": "O 66%, Al 25%"}, {"frequency_cm-1": 96, "symmetry": "Eg", "area_percent_of_strongest": 45, "kinetic_energy_and_motion": "O 65%, Al 22%; shifts BO₃ groups"}, {"frequency_cm-1": 144, "symmetry": "Eg", "area_percent_of_strongest": 50, "kinetic_energy_and_motion": "O 92%"}, {"frequency_cm-1": 216, "symmetry": "A1g", "area_percent_of_strongest": 6, "kinetic_energy_and_motion": "O 86%; shifts BO₃ groups"}, {"frequency_cm-1": 267, "symmetry": "Eg", "area_percent_of_strongest": 10, "kinetic_energy_and_motion": "O 83%, Al 17%; turns BO₃ groups"}, {"frequency_cm-1": 308, "symmetry": "Eg", "area_percent_of_strongest": 7, "kinetic_energy_and_motion": "O 90%"}, {"frequency_cm-1": 361, "symmetry": "A1g", "area_percent_of_strongest": 100, "kinetic_energy_and_motion": "O 81%; turns BO₃ groups"}, {"frequency_cm-1": 506, "symmetry": "Eg", "area_percent_of_strongest": 5, "kinetic_energy_and_motion": "O 55%, Al 41%"}, {"frequency_cm-1": 507, "symmetry": "Eg", "area_percent_of_strongest": "<1", "kinetic_energy_and_motion": "O 55%, Al 41%"}, {"frequency_cm-1": 651, "symmetry": "A1g", "area_percent_of_strongest": 8, "kinetic_energy_and_motion": "Al 67%, B 29%"}, {"frequency_cm-1": 734, "symmetry": "Eg", "area_percent_of_strongest": 1, "kinetic_energy_and_motion": "O 69%, Al 20%; bends BO₃ groups"}, {"frequency_cm-1": 734, "symmetry": "Eg", "area_percent_of_strongest": 3, "kinetic_energy_and_motion": "O 69%, Al 20%; bends BO₃ groups"}, {"frequency_cm-1": 781, "symmetry": "A1g", "area_percent_of_strongest": 2, "kinetic_energy_and_motion": "B 48%, O 33%, Al 20%; bends BO₃ groups"}, {"frequency_cm-1": 1049, "symmetry": "A1g", "area_percent_of_strongest": 30, "kinetic_energy_and_motion": "O 96%; stretches B–O symmetrically"}, {"frequency_cm-1": 1287, "symmetry": "Eg", "area_percent_of_strongest": "<1", "kinetic_energy_and_motion": "B 72%, O 27%; stretches B–O antisymmetrically"}, {"frequency_cm-1": 1288, "symmetry": "Eg", "area_percent_of_strongest": 7, "kinetic_energy_and_motion": "B 73%, O 27%; stretches B–O antisymmetrically"}], "optical_modes_by_where_symmetry_allows_them": {"Raman": "5A1g + 11Eg", "infrared": "6A2u + 12Eu", "neither Raman nor infrared": "6A1u + 6A2g"}, "mean_electronic_permittivity": 2.36}, "ground_state": {"method": "r²SCAN", "program": "dft", "energy_above_hull_meV_per_atom": 22, "magnetic_order": "none"}, "notes_on_the_results": {"notes": ["In the vibration at 361 cm⁻¹, with the largest move of an atom taken as 0.1 Å, the first-order changes of length include +0.04 Å for Al–O (1.68 to 1.77 Å long) and −0.10 Å for Sr–O (2.55 Å long).", "For the three strongest lines, the sites with at least 15% of the kinetic energy are: O2 (81%) in the A1g line at 361 cm⁻¹; O1 (49%) and O2 (43%) in the Eg line at 144 cm⁻¹; O2 (65%) and Al (22%) in the Eg line at 96 cm⁻¹. An element's sites are numbered in the structure's order.", "The polar mode at 20 cm⁻¹ is so soft that a small error in the forces would move it far.", "In its harmonic spectrum, by frozen waves, a mode at Γ or on the zone's boundary is too soft, beside the calculation's noise, to be sure of its frequency or that it's real."]}, "run_times": {"this_property": ["r²SCAN DFPT Γ-point phonons, permittivity and Born charges with their ground state (24 atoms, 49 k-points, further k-points of its own for the field's response): 43 s on 16 vCPUs (AMD EPYC).", "r²SCAN DFPT Raman tensors and χ⁽²⁾ with their ground state (24 atoms, 16 k-points, further k-points of its own for the field's response): 49 s on 16 vCPUs (AMD EPYC).", "Together these used 25 vCPU-minutes."]}}